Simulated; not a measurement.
{"formula": "MgAg4Ga2", "space_group": "I4/mmm", "property": "electric field gradients and quadrupole couplings", "method": {"name": "r²SCAN", "program": "dft", "known_error": "In our tests on 74 crystals, 83 quadrupole couplings of various elements lay typically 10% from the measured ones, and within 25% four times in five, though small ones can be far off."}, "notes": ["The gradients are for atoms at rest. Vzz is the tensor's principal value of largest size. A coupling is the size of eQVzz/h, for the isotope's tabulated quadrupole moment Q (Stone, IAEA, INDC(NDS)-0833, 2021)."], "caution": "Some of these results are doubtful; see the notes after them.", "structure": {"cell": {"a": 6.859, "c": 5.296}, "sites": [["Mg", "2a", 0, 0, 0], ["Ag", "8h", 0.2983, 0.2983, 0], ["Ga", "4d", 0, 0.5, 0.25]], "relaxed_in": "r²SCAN", "starting_structure": "a calculated one from the Alexandria database"}, "values": {"sites": {"Mg": {"Vzz_1e21_V_per_m2": 0.26, "asymmetry": 0.04, "isotope": "25Mg", "quadrupole_coupling_size_MHz": 1.25, "highest_NQR_line_MHz": 0.373}, "Ag": {"Vzz_1e21_V_per_m2": 5.35, "asymmetry": 0.06}, "Ga": {"Vzz_1e21_V_per_m2": -1.4, "asymmetry": 0.01, "Vzz_axis": "along c (towards a neighbouring Ga)", "isotope": "69Ga", "quadrupole_coupling_size_MHz": 5.79, "highest_NQR_line_MHz": 2.89}}}, "ground_state": {"method": "r²SCAN", "program": "dft", "energy_above_hull_meV_per_atom": 94, "magnetic_order": "none"}, "notes_on_the_results": {"notes": ["By Löwdin's projections, Ga's p orbital along the axis of Vzz holds 0.81 electrons, and the two across it 1.00 each on average. These counts move charge from anions to cations, so they compare only between sites with like neighbours, and to about 0.03 electron. In our tests an imbalance of under 0.2 electron followed the gradient poorly.", "At Mg and Ag, a coarser mesh of k-points may change the gradient by up to a quarter, or by 0.04 × 10²¹ V/m² where it is small.", "The remaining notes are on the crystal's structure and ground state.", "The crystal's relaxation began in space group C2/m with 7 atoms in the primitive cell, and ended within 0.03 Å of the higher symmetry of space group I4/mmm."]}, "run_times": {"this_property": ["r²SCAN single point with electric field gradients, 2 runs (7 atoms): 12 s (1,536 k-points) and 21 s (3,072 k-points) on 16 vCPUs (AMD EPYC).", "r²SCAN single point (7 atoms, 720 k-points): 7 s on 16 vCPUs (AMD EPYC).", "Together these used 11 vCPU-minutes."]}}